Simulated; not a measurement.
{"formula": "MnNi14As", "space_group": "P4/mmm", "property": "orbital make-up of the electronic states", "method": {"name": "r²SCAN, with Löwdin's projections of the states", "program": "our DFT code", "known_error": "In our tests on 61 crystals, our DFT code and VASP agreed within 0.05 eV on a centre and 1 point on a share nine times in ten, but another choice of orbitals often changes a share by 10 to 60% of itself, and typically moves a centre by 0.1 eV, or by 0.3 for an early metal's d and 0.7 for a metal's p."}, "notes": ["Our DFT code projects the states on free atoms' orbitals, made orthogonal by Löwdin's method, and our own script averages over energy, so counts and shares are approximate.", "A shell's centre is the mean energy of the middle 80% of its filled states, over all its element's atoms, and its marks are the means around their 10% and 90% points. Its count includes its share of the bonds, so a formally empty shell has one too.", "Energies are from the Fermi level, and states are counted down to −12 eV, or −17 for As 4s and As 4p. A shell may have gaps between its marks, so its centre is a mean and needn't be a level. Weight in a distant band can pull a mark far out, and the centre too.", "Densities of states are of both spins, and are converged to about 5%, except beside narrow peaks and in dips. Those at the Fermi level are averaged over about 0.1 eV, so beside a steep edge they take in its tail.", "The rest of the states lies in shells that aren't named, such as most elements' outer s, or in no orbital, as between the atoms. Most metals' empty p shells aren't projected on, so their neighbours' counts and shares take in part of that weight.", "The remaining notes are on the crystal's structure and ground state.", "r²SCAN can give a metal moments that are too large, or that the real one lacks, and can choose the wrong order."], "structure": {"cell": {"a": 4.974, "c": 7.026}, "sites": [["Mn", "1a", 0, 0, 0], ["Ni", "1b", 0, 0, 0.5], ["Ni", "1d", 0.5, 0.5, 0.5], ["Ni", "2e", 0, 0.5, 0.5], ["Ni", "2f", 0, 0.5, 0], ["Ni", "8r", 0.2504, 0.2504, 0.2557], ["As", "1c", 0.5, 0.5, 0]], "relaxed_in": "r²SCAN", "starting_structure": "a calculated one from the Alexandria database"}, "values": {"filled_shells": {"Mn 3d": {"electrons_per_atom": 5.7, "centre_eV": -2.76, "lower_mark_eV": -4.8, "upper_mark_eV": -0.9}, "Ni 3d": {"electrons_per_atom": 8.8, "centre_eV": -2.3, "lower_mark_eV": -4.3, "upper_mark_eV": -0.8}, "As 4s": {"electrons_per_atom": 1.7, "centre_eV": -12.74, "lower_mark_eV": -13.6, "upper_mark_eV": -4.9}, "As 4p": {"electrons_per_atom": 3.8, "centre_eV": -5.82, "lower_mark_eV": -7.8, "upper_mark_eV": -2.2}}, "states_at_the_fermi_level_per_eV_per_atom": 1.2, "mean_states_per_eV_per_atom_in_ranges_from_the_fermi_level": {"−1.5 to 0 eV": 1.7, "−0.3 to 0 eV": 1.0, "0 to 0.3 eV": 1.12, "0 to 1.5 eV": 0.58}, "shares_at_the_fermi_level_percent": {"Ni 3d": 89, "Mn 3d": 2, "As 4p": 1, "the rest": 7}, "states_at_the_fermi_level_per_eV_per_atom_of_its_element": {"Mn 3d": 0.32, "Ni 3d": 1.22, "As 4s": 0.089, "As 4p": 0.27}}, "ground_state": {"method": "r²SCAN", "program": "our DFT code", "energy_above_hull_meV_per_atom": 41, "magnetic_order": "ferromagnetic"}, "notes_on_the_results": {"notes": ["Within 1.5 eV of the Fermi level the density of states, per eV and atom and averaged over about 0.1 eV, is highest (3.08) at −1.10 eV. Within 1.5 eV of the Fermi level it is lowest (0.28) at +1.25 eV."]}, "run_times": {"this_property": ["Our DFT code, r²SCAN single point with density of states (16 atoms, 245 k-points, 1,690-point k-mesh for the density of states, spin-polarised): 2.2 min on 16 vCPUs (Intel Xeon)."]}}